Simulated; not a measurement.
{"step": "RhH(PF3)2* + H* → Rh(PF3)2* + H2*", "face": "Rh(111)", "about": "Part of a network of reactions for the thermal atomic layer deposition of Rh on itself. The slab was cut from the crystal at rev-vdW-DF2's lattice (a = 3.811 Å), and is 6.6 Å thick, with its lowest 50% of atoms held. In rev-vdW-DF2's tests of this slab with Cl, CO and an adatom, a finer k-mesh than the energies' moved an energy of adsorption by up to 0.01 eV (0.6%), a wider cell (where the site was the same) by 0.04 eV (2.1%), and more held layers by 0.06 eV (3.0%), where the percentages are of those energies' mean size. The clean slab has no moment in rev-vdW-DF2, but r²SCAN+rVV10 has a magnetic state that is 3 meV an atom lower, which isn't used.", "method": "Plane-wave PAW DFT in our DFT code. rev-vdW-DF2 made the structures and vibrations, from starts that learned potentials proposed, and r²SCAN+rVV10, optB88-vdW and RPBE are single points on those structures. optB88-vdW is close kin to rev-vdW-DF2, so their agreement shows little, and RPBE has no dispersion, so it binds large fragments too weakly. A star marks what is adsorbed. Each fragment is alone in its cell on a clean face, where a film that grows is crowded and rough. Energies are electronic, with no zero-point energy unless they say so. The slab is Rh64, with its lowest 32 atoms held, in a cell of 1.01 nm² by 25 Å, with a dipole correction. Its k-mesh is 2×2 shifted for structures and 3×3 shifted for energies, which are extrapolated from a Gaussian smearing of 0.2 eV. Each energy had a search for lower electronic states. rev-vdW-DF2's also tested for a magnet, and the other methods have spin only where it found one. Wavenumbers are with the slab held still, so by the reduced mass the stretch of a bond to one of its atoms is too low, by up to about half where that atom is much the lighter. Reactants and products are each at their lowest found, and apart, from runs that aren't among those timed here. For a metal complex that any cycle doses, a whole silane, H2, O2, O3 and N2O, that is only among the forms in which it lands from the gas. Atoms count as bonded within 1.22 times the sum of their covalent radii plus 0.1 Å, and hollows of different stacking aren't told apart.", "search": "The learned potential PET-MAD began 36 scans and 80 guesses with the bonds half made, and refined the lowest. A second search began from a low pose of RhH(PF3)2* that DFT had relaxed. DFT tried 1 of the lowest paths, and a lower one may exist. Moves between sites and conformers are taken to be faster than the step. One calculator jumped between all these structures, which is the likely cause of any warning on its trajectory's energy.", "known_errors": ["Against 15 barriers of small molecules on Ru, Rh, Ir and NiAl, derived from measurements (three are those of functionals that match molecular beams, one of them RPBE), the mean absolute error was 0.41 eV (46% of the mean size) in rev-vdW-DF2, 0.50 (55%) in r²SCAN+rVV10, 0.35 (39%) in optB88-vdW and 0.16 (18%) in RPBE. On average rev-vdW-DF2 put the 7 from the gas 0.56 eV (77%) too low, the 5 splittings on the surface 0.29 eV (31%) too low and the 3 recombinations 0.28 eV (22%) too high. In rev-vdW-DF2, 29 differences between them of over 0.2 eV (0.87 on average) were 58% off, and 86% had the right sign. So rev-vdW-DF2 missed our pass mark (0.2 eV and 25%, with differences under 50% off and 85% right in sign). RPBE met it. Trends between faces are barely tested. No measured case had a halogen, a precursor or a large ligand, or was on Mo or a silicide.", "In all 26 whole reactions that were checked against tabulated enthalpies (of metal halides, carbonyls and RuO₄), all four methods put the way from the gaseous precursor to the film too far uphill, by a mean 1.6 to 1.9 eV a molecule (47% to 57% of the mean size). Their spread doesn't show this error, and how it's shared among the steps is unknown.", "A random 162 steps were searched again on PET-MAD alone, about three times as hard and from another seed. In rev-vdW-DF2 its top was over 0.1 eV lower (about 14% of a typical barrier) in 24, and that much higher in 11. Only 10 of the lower ones were converged saddles that lead to the products, and those were at most 0.5 eV lower.", "As a test of the program alone, VASP made r²SCAN+rVV10 single points on the same structures for 1099 steps of smaller fragments without spin. Its barriers differed from our DFT code's by a mean 0.004 eV (0.6% of their mean size), and by at most 0.03."], "outcome": "In DFT a rough band between a minimum of the reactants and one of the products showed no saddle above both, so the top is the highest minimum on it.", "top_above_the_reactants_eV": {"rev-vdW-DF2": 1.06, "r²SCAN+rVV10": 1.4, "optB88-vdW": 0.93, "RPBE": 0.67, "range": "0.73 eV, 72% of their mean size (0.47 eV without RPBE)"}, "reaction_energy_eV": {"rev-vdW-DF2": 0.63, "r²SCAN+rVV10": 0.78, "optB88-vdW": 0.59, "RPBE": 0.43, "range": "0.35 eV, 58% of their mean size (0.19 eV without RPBE)", "signs": "agree"}, "rates": {"about": "By transition-state theory, at kT/h over the highest in free energy of the top and the two sides, with no tunnelling, diffusion or count of equivalent paths. Where two fragments meet, a constant is per site, and is to be multiplied by both coverages. The adsorbate's atoms vibrate harmonically on a rigid slab, with imaginary modes and those under 50 cm⁻¹ raised to that, which understates the entropy of what is loosely bound.", "°C": [200, 300, 400], "forward": {"rev-vdW-DF2_zero_point_change_to_the_top_eV": -0.04, "rev-vdW-DF2_prefactor_over_the_top_at_300_°C_per_s": "3.7e+16", "log10_rate_constant_per_s": {"rev-vdW-DF2": [5.4, 7.6, 9.2], "r²SCAN+rVV10": [1.7, 4.6, 6.6], "optB88-vdW": [6.8, 8.7, 9.6], "RPBE": [9.2, 10.1, 10.8], "range": [7.5, 5.5, 4.2], "range_without_RPBE": [5.1, 4.1, 3.0]}}, "backward": {"rev-vdW-DF2_zero_point_change_to_the_top_eV": -0.05, "rev-vdW-DF2_prefactor_over_the_top_at_300_°C_per_s": "4.5e+15", "log10_rate_constant_per_s": {"rev-vdW-DF2": [11.3, 12.3, 13.0], "r²SCAN+rVV10": [9.3, 10.6, 11.5], "optB88-vdW": [12.4, 13.1, 13.1], "RPBE": [13.0, 13.1, 13.1], "range": [3.7, 2.5, 1.6], "range_without_RPBE": [3.1, 2.5, 1.6]}}}, "in_rev-vdW-DF2": {"apart": {"RhH(PF3)2*": "Rh to 3 Rh; P to 1 Rh; H to 1 Rh", "H*": "H to 3 Rh", "Rh(PF3)2*": "Rh to 3 Rh", "H2*": "H to 1 Rh (×2)"}, "along_the_path": {"before": {"eV_against_the_top_on_the_structures_mesh": -0.56, "parting_Rh1–H10_Å": 1.94, "forming_H10–H11_Å": 2.19, "bonded": "Rh to 3 Rh; H to 3 Rh"}, "top": {"eV_against_the_top_on_the_structures_mesh": 0.0, "parting_Rh1–H10_Å": 3.72, "forming_H10–H11_Å": 0.75, "bonded": "Rh to 3 Rh"}, "after": {"eV_against_the_top_on_the_structures_mesh": 0.0, "parting_Rh1–H10_Å": 3.72, "forming_H10–H11_Å": 0.75, "bonded": "Rh to 3 Rh"}}, "at_the_top": {"bonds_to_the_slab_Å": {"Rh1–Rh(s)": [2.58, 2.58, 2.67]}, "own_bonds_Å": {"Rh1–P3": 2.18, "F2–P3": 1.58, "P3–F4": 1.58, "P3–F5": 1.58, "Rh1–P7": 2.18, "F6–P7": 1.58, "P7–F8": 1.58, "P7–F9": 1.59}, "bader_charge_e": -0.03, "bader_charges_e": {"Rh1": -0.1, "F2": -0.79, "P3": 2.42, "F4": -0.8, "F5": -0.8, "F6": -0.79, "P7": 2.42, "F8": -0.79, "F9": -0.81}, "work_function_eV": {"clean": 5.43, "with_it": 5.62}, "d_band_centre_of_the_bonded_atoms_when_clean_eV": -1.77, "largest_move_of_a_slab_atom_Å": 0.05, "wavenumbers_cm-1": "72i 12i 13 21 23 29 36 49 64 68 77 121 122 139 167 177 195 206 261 282 339 345 352 356 479 496 780 796 804 815 829 853 4273", "structure_Å": "Rh1 0.00 0.00 2.08; F2 0.37 -1.59 4.91; P3 0.56 -1.68 3.35; F4 -0.16 -3.08 3.15; F5 2.05 -2.20 3.36; F6 -2.12 0.12 4.53; P7 -1.32 1.00 3.50; F8 -0.71 2.04 4.52; F9 -2.54 1.88 3.01; H10 3.04 1.41 3.69; H11 2.87 1.10 4.35; Rh(s) -1.49 -0.85 0.04; Rh(s) -0.14 1.54 0.01; Rh(s) 1.25 -0.87 0.00"}}, "notes_on_the_results": {"doubts": ["RhH(PF3)2* has a ligand that touches its Rh only by another atom than the usual P, which is 3.41 Å away."]}, "run_times": ["a search for a fragment's poses with the learned potential PET-MAD (74 atoms): 1,118 s on 16 vCPUs (AMD EPYC).", "a search for a step's saddles with the learned potential PET-MAD, 2 runs (75 atoms): 2,637 to 2,826 s each on 16 vCPUs (AMD EPYC).", "rev-vdW-DF2 search for a saddle and its ends in our DFT code, with the learned potential PET-MAD choosing the steps, 2 runs (75 atoms): 949 to 7,910 s each on 16 vCPUs (AMD EPYC, Intel Xeon).", "rev-vdW-DF2 relaxation of a slab in our DFT code (64 atoms): 27 s on 16 vCPUs (AMD EPYC).", "rev-vdW-DF2 single point on a slab in our DFT code, with a search for lower electronic states, 3 runs (64 to 75 atoms): 18 to 676 s each on 16 vCPUs (AMD EPYC, Intel Xeon).", "r²SCAN+rVV10 single point on a slab in our DFT code, with a search for lower electronic states, 2 runs (64 to 75 atoms): 101 to 503 s each on 16 vCPUs (AMD EPYC, Intel Xeon).", "optB88-vdW single point on a slab in our DFT code, with a search for lower electronic states, 2 runs (64 to 75 atoms): 40 to 59 s each on 16 vCPUs (AMD EPYC, Intel Xeon).", "RPBE single point on a slab in our DFT code, with a search for lower electronic states, 2 runs (64 to 75 atoms): 29 to 43 s each on 16 vCPUs (AMD EPYC).", "rev-vdW-DF2 force constants of an adsorbate by finite differences in our DFT code, 2 runs (75 atoms): 424 to 469 s each on 16 vCPUs (AMD EPYC)."]}